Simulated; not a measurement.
{"formula": "Na2ScReO6", "space_group": "R-3", "property": "effective masses", "method": {"name": "r²SCAN without spin–orbit coupling or phonons, as the bare bands' conductivity masses, averaged over each edge's carriers at 300 K", "program": "The DFT code and BoltzTraP2 26.3.1", "known_error": "We have no test on bands as narrow as its holes', whose masses depend strongly on the functional, and whose real carriers often hop as small polarons, while in our tests the electrons' masses of 12 semiconductors were 8% off HSE06's."}, "notes": ["A carrier's mass is the harmonic mean over directions.", "The distance to the next band is the least at one k-point, among the states within 0.1 eV of the edge.", "Spin–orbit coupling on its heavy atoms can change the masses markedly.", "Coordinates of k are in the reciprocal axes of the conventional cell.", "The remaining notes are on the crystal's structure and ground state.", "The gap in r²SCAN is typically 20 to 30% too narrow, by our tests."], "caution": "Some of these results are doubtful; see the notes after them.", "structure": {"cell": {"a": 5.482, "c": 13.49}, "sites": [["Na", "6c", 0, 0, 0.2528], ["Sc", "3a", 0, 0, 0], ["Re", "3b", 0, 0, 0.5], ["O", "18f", 0.0208, 0.4421, 0.2463]], "relaxed_in": "r²SCAN", "starting_structure": "a calculated one from the Alexandria database"}, "values": {"electron_mass_mₑ": 0.66, "electron_masses_by_direction_mₑ": {"in the ab plane": 0.67, "along c": 0.63}, "electron_density_of_states_mass_mₑ": 2.7, "effective_density_of_conduction_states_at_300_K_per_cm3": 1.1e+20, "conduction_bottom_at": "zone-boundary point k = (0, 0.5, 1)", "distance_to_the_next_conduction_band_eV": 0.0, "hole_mass_mₑ": 4.5, "hole_masses_by_direction_mₑ": {"in the ab plane": 4.6, "along c": 4.5}, "hole_density_of_states_mass_mₑ": 18, "effective_density_of_valence_states_at_300_K_per_cm3": 2e+21, "valence_top_at": "near k = (0.18, −0.17, 0.14)", "distance_to_the_next_valence_band_eV": 0.0}, "ground_state": {"method": "r²SCAN", "program": "dft", "energy_above_hull_meV_per_atom": 35, "magnetic_order": "none"}, "notes_on_the_results": {"notes": ["The valence band comes within 0.02 eV of its top at the zone-boundary point k = (0, 0.5, 1) too.", "With spin–orbit coupling the conduction bottom is at Γ, so the electrons' masses may differ from these."]}, "run_times": {"this_property": ["r²SCAN single point with band energies, 2 runs (10 atoms, 98 k-points): 5 s (bands at 1 k-point) and 8 s (bands at 74 k-points) on 4 vCPUs (Intel Xeon).", "r²SCAN single point with band energies, 4 runs (10 atoms, 98 k-points): from 8 s to 11 s (both of those: bands at 320 k-points) on 16 vCPUs (Intel Xeon), summing to 38 s.", "BoltzTraP2, band interpolation and Boltzmann transport (10 atoms, 7 bands, 608 irreducible k-points): 8 s on 4 vCPUs (Intel Xeon).", "Together these used 12 vCPU-minutes."]}}